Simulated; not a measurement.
{"formula": "Ta3Mn2Ru", "space_group": "P4/mmm", "property": "Bader charges", "method": {"name": "r²SCAN, with Bader's analysis of the density", "program": "our DFT code", "known_error": "In our tests on over 100 crystals, our DFT code's and VASP's mean charges of an element differed by 0.01 e in the median, and by about 0.3 e at most, in perchlorates, where our DFT code's match a calculation with all the electrons."}, "notes": ["Sites are numbered by element in the order of the structure's list, and are given only where an element's atoms differ by 0.05 e or more.", "A Bader charge is not an oxidation state: in a salt it's usually smaller, and in an alloy it also counts how the atoms share the space.", "Our own script averages the atoms' charges, and gives any maximum of the density on a bond between two like atoms of a non-metal or metalloid to those atoms.", "Electrons between the atoms, as in an electride, count as an atom's unless the density has a maximum there.", "The values leave out spin–orbit coupling."], "structure": {"cell": {"a": 3.077, "c": 9.278}, "sites": [["Ta", "1a", 0, 0, 0], ["Ta", "2g", 0, 0, 0.3231], ["Mn", "2h", 0.5, 0.5, 0.1655], ["Ru", "1d", 0.5, 0.5, 0.5]], "relaxed_in": "r²SCAN", "starting_structure": "a calculated one from the Alexandria database"}, "values": {"mean_charges_e": {"Ta": 0.88, "Mn": -0.68, "Ru": -1.27}, "charges_of_unlike_sites_e": {"Ta1": 0.74, "Ta2": 0.95}, "mean_basin_volumes_Å3": {"Ta": 14.2, "Mn": 13.6, "Ru": 18.0}}, "ground_state": {"method": "r²SCAN", "program": "our DFT code", "energy_above_hull_meV_per_atom": 10, "magnetic_order": "none"}, "run_times": {"this_property": ["Our DFT code, r²SCAN single point with Bader charges (6 atoms, 972 k-points): 28 s on 4 vCPUs (AMD EPYC)."]}}